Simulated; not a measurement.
{"formula": "BaAl2Sb2O7", "space_group": "R32", "property": "point defect", "of": {"defect": "O vacancy", "site": ["O", "18f", -0.0001, 0.5899, 0.0691]}, "method": {"name": "HSE06 supercell at one k-point, with the atoms held where r²SCAN left them after a search in PBEsol, and corrected for its size", "program": "VASP 6.6.1, with our DFT code for the band gap and the permittivities, and pydefect 0.10.1 for the correction", "known_error": "Seven anion vacancies' levels were 0.5 eV from measured ones on average."}, "notes": ["The remaining notes are on the crystal's structure and ground state.", "The gap in r²SCAN is typically 20 to 30% too narrow, by our tests."], "caution": "Some of these results are doubtful; see the notes after them.", "structure": {"cell": {"a": 5.461, "c": 24.014}, "sites": [["Ba", "3a", 0, 0, 0], ["Al", "6c", 0, 0, 0.4286], ["Sb", "6c", 0, 0, 0.2205], ["O", "3b", 0, 0, 0.5], ["O", "18f", -0.0001, 0.5899, 0.0691]], "relaxed_in": "r²SCAN", "starting_structure": "a calculated one from the Materials Project"}, "values": {"host_band_gap_eV": 4.44, "stable_charges": [2, 0, -1], "further_charges_may_be_stable": true, "transition_levels": [{"charges": "+2/0", "above_valence_band_eV": 1.82, "below_conduction_band_eV": 2.62}, {"charges": "0/-1", "above_valence_band_eV": 4.33, "below_conduction_band_eV": 0.11}]}, "ground_state": {"method": "r²SCAN", "program": "our DFT code", "energy_above_hull_meV_per_atom": 2, "magnetic_order": "none"}, "notes_on_the_results": {"notes": ["Charges from +2 to −2 were calculated, in a supercell of 48 atoms whose images lie 10.2 Å apart. There, at one mean-value k-point, away from Γ, VASP relaxed 14 defect structures with PBEsol, and then, with r²SCAN, the best at each charge that the defect held. A relaxation stops, often at its first step in the second functional, once it is predicted to gain under 4 meV more in the first or 8 meV in the second, and that gain is counted. One that runs out of steps may have up to 50 meV left. The size correction (after Kumagai and Oba) uses a static permittivity of 6.3 to 9.1 by axis. Of two sites it is on the one that is lowest at a charge of +2, by 0.85 eV in PBEsol. Its other charges were started only there, and on another site its levels may differ.", "VASP then ran HSE06 on five of the defect's structures and on the perfect cell, with the atoms held. Those are the states that were stable in r²SCAN or might become so, and the hybrid hasn't tested any other charge. The valence-band top is the perfect cell's highest level, moved by r²SCAN's step from its k-point to the true top, and the gap of 4.4 eV is HSE06's by our DFT code. These values leave out spin–orbit coupling, which hardly changes the ground state's gap.", "As the Fermi level rises through the gap, the defect's charge goes from +2 to 0, then −1. (+2/0) lies 1.82 eV above the valence-band top and 2.62 eV below the conduction-band bottom. It takes more than one electron at once, but there the charge +1 lies 0.00 eV higher, so near that a negative U isn't shown. (0/−1) lies 4.33 eV above the valence-band top and 0.11 eV below the conduction-band bottom.", "Counting from the valence-band top, the study from r²SCAN's energies, in the same gap, has (+2/+1) at 1.64 eV; (+1/0) at 1.80 eV; (0/−1) at 4.16 eV.", "At a charge of +2, its nearest Al (at first 1.77 Å away) moves about 0.45 Å outwards, and its nearest Sb (at first 1.96 Å away) moves about 0.5 Å outwards. At a charge of 0, its nearest Al (at first 1.77 Å away) moves about 0.05 Å inwards, and its nearest Sb (at first 1.96 Å away) moves about 0.15 Å inwards. At a charge of −1, with one unpaired electron and 42% of the atoms' spin on one Sb, its nearest Al (at first 1.77 Å away) moves about 0.05 Å inwards, and its nearest Sb (at first 1.96 Å away) moves about 0.2 Å inwards.", "The level (0/−1) lies so near the conduction-band bottom that the charge −1 may not be stable. In the study in r²SCAN, the last electron at a charge of −1 is bound hardly more deeply, if at all, than one that traps itself in the perfect crystal, which gains 0.35 eV with its self-interaction avoided. So it may belong or pass to the host, and that charge may not be stable. HSE06 often makes so wide a gap too narrow, by a few tenths of an eV or, in the widest, by over 2 eV, so levels may lie further from one edge or both than is given, and one just inside the true gap may be missed."]}, "run_times": {"this_property": ["Our DFT code, r²SCAN single point (12 atoms, 49 k-points): 8 s on 4 vCPUs (AMD EPYC).", "Our DFT code, HSE06 single point with band energies (12 atoms, 36 k-points, bands at 2 k-points): 34 s on 16 vCPUs (AMD EPYC).", "Our DFT code, r²SCAN single point with band energies (12 atoms, 108 k-points, bands at 4 k-points): 12 s on 4 vCPUs (AMD EPYC).", "Our DFT code, r²SCAN DFPT Γ-point phonons, permittivity and Born charges with their ground state (12 atoms, 49 k-points, further k-points of its own for the field's response): 14 s on 16 vCPUs (AMD EPYC).", "pydefect, finite-size charge corrections, 19 runs: 2 to 3 s each on 4 vCPUs, summing to 40 s.", "Its runs, timed or not, include those on the perfect crystal, and the semilocal search for the defect's structures."]}}